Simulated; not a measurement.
{"formula": "BiGa2AlSe6", "space_group": "C2/c", "property": "lattice thermal conductivity", "of": {"temperature_K": 600}, "method": {"name": "the phonons' Boltzmann equation with three-phonon, four-phonon and isotope scattering, and wave-like tunnelling between branches, on forces from r²SCAN+rVV10", "program": "The DFT code, phono3py 4.13 and FourPhonon 1.3, with our own scripts for the force constants", "known_error": "Our test against measurement left out runs that failed such a check."}, "notes": ["Ga and Al are ordered here on sites with like surroundings, over which a real sample may mix them at random. The conductivity is the ordered model's. Scattering by disorder is left out, so the disordered alloy's may be several times lower, above all where it mixes unlike masses.", "An element's sites are numbered in the order in which the structure lists them.", "Wavevectors q are in the reciprocal axes of the conventional cell.", "The vibrations are calculated without spin–orbit coupling, which can shift them with such heavy atoms.", "The remaining notes are on the crystal's structure and ground state.", "Without spin–orbit coupling, the gap in r²SCAN+rVV10 of a compound of Pb, Bi or Po can be far wider than the real one, as it is in PbTe and Bi₂Te₃.", "With spin–orbit coupling a gap in r²SCAN+rVV10 is usually too narrow, so it needn't be nearer the real one than the gap without."], "caution": "Some of these results are doubtful; see the notes after them.", "values": {"conductivity_W_per_m_K": null}, "structure": {"cell": {"a": 13.702, "b": 13.031, "c": 6.936, "beta": 113.03}, "sites": [["Bi", "4e", 0, 0.0886, 0.25], ["Ga", "8f", 0.0728, 0.4115, 0.1234], ["Al", "4e", 0, 0.8216, 0.25], ["Se", "8f", 0.1229, 0.4275, 0.5077], ["Se", "8f", 0.1279, 0.2489, 0.0686], ["Se", "8f", 0.128, 0.0672, 0.6964]], "relaxed_in": "r²SCAN+rVV10", "starting_structure": "a calculated one from the Alexandria database"}, "ground_state": {"method": "r²SCAN+rVV10", "program": "dft", "energy_above_hull_meV_per_atom": 65, "magnetic_order": "none"}, "notes_on_the_results": {"notes": ["The conductivity isn't settled, since much of the heat would pass by tunnelling between modes, which this method overestimates in a crystal of weakly bound layers, chains or molecules.", "The solution itself came to 0.52 W/(m K), as a mean over directions. That and the figures below may be far off, and count as no values. The force constants were fitted to the forces in 70 randomly displaced supercells, with Born charges found by perturbation theory with r²SCAN.", "By direction, the solution came to 0.37 W/(m K) along a, 0.52 along b and 0.75 along c, and its principal values are 0.29, 0.52 and 0.75. The lowest lies 2° from the normal to b and c. The lowest isn't settled, since much of it is tunnelling between modes, which this method overestimates across weakly bound layers or chains.", "The heat capacity is 1.43 MJ/(m³ K). In displacements as large as classical thermal motion's, the cubic forces are 26% of the harmonic ones. The strongest bonds set that figure, which says little of a loosely held atom. Over all the modes, most of which carry little heat, the phonons' widths are on average 4.8% of their frequencies, and would be 3.2% without four-phonon scattering. Four-phonon collisions make 25% of the scattering of those that carry the heat.", "Half of the heat is carried by phonons below 24 cm⁻¹, and nine tenths below 73, in a spectrum that reaches 401 and whose widest gap runs from 338 to 394. Half is carried by free paths of over 7.6 nm, in modes that hold 1.1% of the heat capacity. Half is carried by phonons that are faster than 1.3 km/s, and half by those that live longer than 6.2 ps. These medians follow whichever modes still carry the heat, so more scattering can raise them.", "By frequency, in steps of 20 cm⁻¹ from zero, the shares of the heat are 38, 35, 13, 5, 1, 2 and 2%, with 3% above 140. By branch, counted from the lowest at each wavevector, the first 6 carry 20, 20, 21, 6, 7 and 6%, and the other 54 together 20%.", "These are the 8 modes with the largest shares of the heat on this mesh of 350 wavevectors, each with its number of equivalent wavevectors, its frequency, speed and lifetime, and their joint share: branch 3 at q = (0, 1/5, 0), ×2, 14 cm⁻¹, 2.7 km/s, 28 ps, 3.3%; branch 2 at q = (1/5, 1/5, 0), ×4, 11 cm⁻¹, 1.5 km/s, 35 ps, 2.4%; branch 3 at q = (1/5, 1/5, 0), ×4, 17 cm⁻¹, 2.2 km/s, 15 ps, 2.4%; branch 3 at q = (0, 0, 1/7), ×2, 23 cm⁻¹, 2.9 km/s, 12 ps, 2.3%; branch 1 at q = (0, 0, 1/7), ×2, 8 cm⁻¹, 1.8 km/s, 28 ps, 2.0%; branch 3 at q = (1/5, 0, 0), ×2, 12 cm⁻¹, 2.2 km/s, 24 ps, 2.0%; branch 3 at q = (1/5, 0, −1/7), ×2, 23 cm⁻¹, 2.8 km/s, 11 ps, 1.9%; branch 1 at q = (1/5, 0, −1/7), ×2, 7 cm⁻¹, 1.7 km/s, 23 ps, 1.6%. The modes nearest Γ also stand for the longer waves that the mesh misses, so their shares, and those of the lowest frequencies, depend on the mesh. The four-phonon rates are sampled at random, so the lifetime and share of a mode that is scattered mostly that way can be far off.", "It would be 31% higher without four-phonon scattering, the same with one isotope of each element, and 1% lower by relaxation times, which treat every collision as resisting the flow. Tunnelling between modes gives 24% of it, or 0.13 W/(m K), which is left out of the shares of the heat above. Our own correction for the longest sound waves, which phono3py's mesh samples poorly, gives 10% of the conductivity. In grains of 100 nm, whose walls scatter every phonon, it is 0.46 W/(m K), or 88% as much. That includes 0.13 W/(m K) of tunnelling, which was calculated again with the walls' scattering added to the modes' widths. Of the heat in those grains, tunnelling aside, half is carried below 28 cm⁻¹ and nine tenths below 79, and the lowest three branches carry 55%. Tunnelling isn't calculated again for the mean values without four-phonon scattering and with one isotope of each element, but is held at 0.13 W/(m K).", "By the fitted force constants, the lowest optical mode at Γ is 28 cm⁻¹, with 50% of its kinetic energy on Se (26% on Se3 and 22% on Se2) and 48% on Bi; and the lowest mode of the waves that double the cell, at the zone-boundary point q = (1, 0, 0), is 14 cm⁻¹, moving the atoms mostly along c, with 52% of its kinetic energy on Se (19% on Se3 and 17% on Se2), 30% on Bi and 15% on Ga. Under 40 cm⁻¹ the fit can be off by tens of cm⁻¹, and can hide a weak instability. A mode can be low because its atoms are heavy, so these shares needn't show which atom is held most loosely.", "At 600 K its phonons are strongly damped. Heat then also shifts their frequencies, which is left out, and can change the value by a third or more.", "A separate calculation of its harmonic spectrum, by frozen waves, found no imaginary mode at its own wavevectors.", "The remaining notes are on the crystal's structure and ground state.", "The ground state's band edges weren't searched for again with spin–orbit coupling, so its gap with that may be too wide."]}, "run_times": {"this_property": ["Drawing of randomly displaced supercells: 2 s on 4 vCPUs (AMD EPYC).", "r²SCAN+rVV10 single point, 74 runs: from 11 s (60 atoms, 4 k-points) to 99 s (100 atoms, 2 k-points) on 16 vCPUs, summing to 52 min.", "r²SCAN DFPT permittivity and Born charges with their ground state (20 atoms, 32 k-points, further k-points of its own for the field's response): 76 s on 16 vCPUs (Intel Xeon).", "phono3py and FourPhonon, phonon Boltzmann transport with three-phonon scattering and randomly sampled four-phonon processes, after a fit of force constants to given forces (20 atoms, 350 three-phonon q-points): 4.7 min on 16 vCPUs (AMD EPYC).", "Together these used 16 vCPU-hours."]}}